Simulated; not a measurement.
{"formula": "U3Si", "space_group": "I4/mcm", "property": "orbital make-up of the electronic states", "method": {"name": "r²SCAN, with Löwdin's projections of the states", "program": "our DFT code", "known_error": "In our tests on 61 crystals, our DFT code and VASP agreed within 0.05 eV on a centre and 1 point on a share nine times in ten, but another choice of orbitals often changes a share by 10 to 60% of itself, and typically moves a centre by 0.1 eV, or by 0.3 for an early metal's d and 0.7 for a metal's p."}, "notes": ["Our DFT code projects the states on free atoms' orbitals, made orthogonal by Löwdin's method, and our own script averages over energy, so counts and shares are approximate.", "A shell's centre is the mean energy of the middle 80% of its filled states, over all its element's atoms, and its marks are the means around their 10% and 90% points. Its count includes its share of the bonds, so a formally empty shell has one too.", "Energies are from the Fermi level, and states are counted down to −12 eV, or −17 for U 6d and Si 3p. A shell may have gaps between its marks, so its centre is a mean and needn't be a level. Weight in a distant band can pull a mark far out, and the centre too.", "In reality the 5f states of U are much changed by spin–orbit coupling and by correlation, which are left out, so their figures are only a rough guide.", "Densities of states are of both spins, and are converged to about 5%, except beside narrow peaks and in dips. Those at the Fermi level are averaged over about 0.1 eV, so beside a steep edge they take in its tail.", "The rest of the states lies in shells that aren't named, such as most elements' outer s, or in no orbital, as between the atoms. Most metals' empty p shells aren't projected on, so their neighbours' counts and shares take in part of that weight.", "The d shell of U is wide enough to take in part of the neighbours' states, so its weight in the filled states and at the Fermi level can be too high.", "The remaining notes are on the crystal's structure and ground state.", "A partly filled 5f shell has several states in r²SCAN, and a calculation can end in one that is up to 0.1 eV per atom above the lowest, with another gap and another ranking of the magnetic orders. In our tests, r²SCAN's volumes for metals with moments on uranium ran from 4% too small to 7% too large.", "DFT can miss strong correlation in the 5f bands of uranium, so the real states at the Fermi level may be quite different.", "r²SCAN can give a metal moments that are too large, or that the real one lacks, and can choose the wrong order."], "caution": "The crystal's structure or ground state is in some doubt; see the notes after the results.", "values": {"filled_shells": {"U 6d": {"electrons_per_atom": 2.7, "centre_eV": -2.38, "lower_mark_eV": -5.8, "upper_mark_eV": -0.7}, "U 5f": {"electrons_per_atom": 3.0, "centre_eV": -0.95, "lower_mark_eV": -2.5, "upper_mark_eV": -0.2}, "Si 3p": {"electrons_per_atom": 2.2, "centre_eV": -2.78, "lower_mark_eV": -4.2, "upper_mark_eV": -0.9}}, "states_at_the_fermi_level_per_eV_per_atom": 1.56, "mean_states_per_eV_per_atom_in_ranges_from_the_fermi_level": {"−1.5 to 0 eV": 1.71, "−0.3 to 0 eV": 1.45, "0 to 0.3 eV": 2.01, "0 to 1.5 eV": 2.97}, "shares_at_the_fermi_level_percent": {"U 5f": 81, "U 6d": 13, "Si 3p": 2, "the rest": 4}, "states_at_the_fermi_level_per_eV_per_atom_of_its_element": {"U 6d": 0.28, "U 5f": 1.68, "Si 3p": 0.12}}, "structure": {"cell": {"a": 5.971, "c": 8.553}, "sites": [["U", "4b", 0, 0.5, 0.25], ["U", "8h", 0.2199, 0.7199, 0], ["Si", "4a", 0, 0, 0.25]], "relaxed_in": "r²SCAN", "starting_structure": "a measured one from the Crystallography Open Database"}, "ground_state": {"method": "r²SCAN", "program": "our DFT code", "energy_above_hull_meV_per_atom": 5, "magnetic_order": "ferromagnetic"}, "notes_on_the_results": {"notes": ["Within 1.5 eV of the Fermi level the density of states, per eV and atom and averaged over about 0.1 eV, is highest (4.88) at +1.45 eV. Within 1.5 eV of the Fermi level it is lowest (1.10) at the lower end of that range.", "The remaining notes are on the crystal's structure and ground state.", "The ground state's moments on uranium are the spins alone, without the orbital moments that spin–orbit coupling brings. The real moments on uranium, and their order, may be quite different, and in many such metals they vanish."]}, "run_times": {"this_property": ["Our DFT code, r²SCAN single point with density of states (8 atoms, 8×8×8 k-mesh, 15×15×15 k-mesh for the density of states, spin-polarised): 46 s on 16 vCPUs (AMD EPYC)."]}}